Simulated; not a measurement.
{"formula": "NpI3", "space_group": "Cmcm", "property": "magnetic ground state among collinear orders", "method": {"name": "r²SCAN+rVV10", "program": "dft", "known_error": "On compounds of Ce, Yb and the actinides in our tests, it told rightly whether a magnet has a net moment or is an antiferromagnet in 29 of 41, and gave moments to 30 of 43 that have no magnetic order."}, "notes": ["The moments are spins alone, and a site's is that within a sphere whose radius is about 0.4 of its atom's shortest bond.", "A label such as I1 counts that element's sites, in the structure's order.", "The values with spin–orbit coupling rest on a further run, with no atom moved and the spins started along c. All the others leave it out.", "A partly filled 5f shell has several states in r²SCAN, and a calculation can end in one that is up to 0.1 eV per atom above the lowest, with another gap and another ranking of the magnetic orders.", "The moments on neptunium are the spins alone, without the orbital moment, which opposes the spin and is usually as large or larger. The real moments on neptunium, and their order, may be quite different, or they may vanish.", "The fillings of the 5f orbitals in these states weren't compared, so some of the difference between them may not be a coupling of the spins.", "r²SCAN puts the filled 5f levels of neptunium too high and the empty ones too low, so the real gap may be much wider than r²SCAN's, as it was by 1.5 to 2 eV in our tests of three dioxides.", "With spin–orbit coupling a gap in r²SCAN+rVV10 is usually too narrow, so it needn't be nearer the real one than the gap without."], "caution": "Some of these results are doubtful; see the notes after them.", "values": {"magnetic_order": "antiferromagnetic", "kind_of_order_is_decided_in_this_method": true, "net_moment_μB_per_formula_unit": 0.0, "site_moments_μB": {"Np": [3.86, -3.86], "I1": [0.03, -0.03], "I2": [0.02, -0.02]}, "with_spin_orbit": {"sizes_of_spin_moments_μB": {"Np": 3.73}}, "without_it_on_the_same_k_points": {"sizes_of_spin_moments_μB": {"Np": 3.86}}, "list_of_orders": [{"order": "the ground state's order (spins opposed in none of the Np–Np pairs at 4.31 Å, half at 5.42 Å and none at 7.37 Å)", "energy_meV_per_magnetic_atom": -142}, {"order": "spins opposed in none of the Np–Np pairs at 4.31 Å, half at 5.42 Å and all at 7.37 Å", "energy_meV_per_magnetic_atom": -142}, {"order": "parallel spins", "energy_meV_per_magnetic_atom": 0}, {"order": "spins opposed in none of the Np–Np pairs at 4.31 Å, none at 5.42 Å and all at 7.37 Å", "energy_meV_per_magnetic_atom": 0.2}, {"order": "spins opposed in all of the Np–Np pairs at 4.31 Å, half at 5.42 Å and half at 7.37 Å", "energy_meV_per_magnetic_atom": 5.3}]}, "structure": {"cell": {"a": 4.316, "b": 14.059, "c": 9.961}, "sites": [["Np", "4c", 0, 0.2406, 0.25], ["I", "4c", 0, 0.5789, 0.25], ["I", "8f", 0, 0.146, 0.5659]], "relaxed_in": "r²SCAN+rVV10", "starting_structure": "a calculated one from the Materials Project"}, "ground_state": {"method": "r²SCAN+rVV10", "program": "dft", "energy_above_hull_meV_per_atom": 0}, "notes_on_the_results": {"notes": ["By their coarse meshes of k-points, the list's energies can be several meV off.", "Spins are parallel out to 4.32 Å, and opposed in half of the Np–Np pairs at 5.43 Å and in none at 7.35 Å. The spins form (001) layers 5.0 Å apart, two up and two down.", "This is the lowest state found from seven collinear starts. The list's distances and energies, per Np, are from rougher runs with fewer k-points, on the structure relaxed from parallel spins. With the two compared states relaxed and with the full k-points, this state lies 145 meV per Np below parallel spins. The list leaves out further states, from +3.6 up.", "In its magnetic order, a distortion strains the crystal by up to 0.2% and shifts atoms by up to 0.01 Å, which is averaged out in the structure that is given. Before that averaging, Np has 8 I at 3.13 to 3.44 Å.", "The ground state's band edges weren't searched for again with spin–orbit coupling, so its gap with that may be too wide."]}}